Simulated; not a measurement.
{"formula": "Zr3Pt3As4", "space_group": "I-43d", "property": "refractive index and optical absorption", "method": {"name": "r²SCAN by independent particles, moved to HSE06's gap, without excitons, local fields, phonons or spin–orbit coupling", "program": "dft", "known_error": "In our tests on 54 crystals with direct gaps over 1.2 eV, it missed the refractive index measured below the gap by 3% on average, while Abbe numbers were about a quarter too high, and absorption near the edge was often only half the measured."}, "notes": ["If p, d or f levels of Pt form a band edge, spin–orbit coupling mixes them, which can brighten a weak or forbidden transition, though not one that parity forbids.", "The onsets share the error of HSE06's gap. In our tests on nine compounds of Pd, Pt or Ir without moments, none an oxide, fluoride or chloride, HSE06 missed the measured gap by 0.3 eV on average, either way.", "Coordinates of k are in the reciprocal axes of the conventional cell.", "The remaining notes are on the crystal's structure and ground state.", "The gap in r²SCAN is typically 20 to 30% too narrow, by our tests."], "caution": "Some of these results are doubtful; see the notes after them.", "values": {"refractive_index_at_long_wavelengths": 4.54, "electronic_permittivity": 20.6, "refractive_index_at_589_nm": 6.13, "abbe_number": null, "onset_of_direct_absorption_at_1_per_μm_eV": 1.73, "onset_above_band_gap_eV": 0.14, "onset_of_direct_absorption_at_10_per_μm_eV": 1.83, "direct_absorption_at_589_nm_per_μm": 42, "efficiency_of_an_ideal_solar_cell_0.5_μm_thick_by_direct_absorption_percent": 25.5}, "structure": {"cell": {"a": 9.054}, "sites": [["Zr", "12a", 0.375, 0, 0.25], ["Pt", "12b", 0.875, 0, 0.25], ["As", "16c", 0.0898, 0.0898, 0.0898]], "relaxed_in": "r²SCAN", "starting_structure": "a calculated one from the Open Quantum Materials Database"}, "ground_state": {"method": "r²SCAN", "program": "dft", "energy_above_hull_meV_per_atom": 85, "magnetic_order": "none"}, "notes_on_the_results": {"notes": ["Every transition is moved up by 0.34 eV, which makes the least direct gap 1.73 eV, as in HSE06. The band gap in HSE06 is 1.59 eV, and without phonons nothing is absorbed between the two.", "The transition across r²SCAN's least direct gap, at a point near k = (0.67, 0.28, 0.28), is weak: its Kane energy 2|p|²/m is 0.44 eV, as a mean over polarisations. That is summed over the 2 transitions within about 0.03 eV of the lowest. The first transition at that point whose mean Kane energy is 1 eV or more lies 0.39 eV higher.", "Up to 9 eV, the mean ε₂, smoothed by 0.1 eV, has peaks of 33 at 2.8 eV and 10 at 7.0 eV.", "Light of 589 nm lies above the direct gap, so the index there is the real part of a complex one, which we haven't tested and which can change fast with the wavelength. The index doesn't rise from 656 nm to 486, where it is 6.70 and 5.29, so it has no Abbe number.", "Sunlight (AM1.5G) offers 25.7 mA/cm² above the band gap of 1.59 eV, of which a film 500 nm thick on a mirror, with no reflection at its front, absorbs 21.4 by direct transitions. With only the radiative loss of a perfect absorber with that gap, a film's efficiency would be 25.5%.", "Spin–orbit coupling, which is left out, narrows the least direct gap by 0.09 eV, and may move the onsets by as much."]}, "run_times": {"this_property": ["HSE06 single point with band energies (20 atoms, 4×4×4 k-mesh, bands at 3 k-points): 71 s on 16 vCPUs (AMD EPYC).", "r²SCAN single point with independent-particle optics (20 atoms, 4×4×4 k-mesh, 283 bands, k·p interpolation between the k-points): 2.4 min on 4 vCPUs (Intel Xeon).", "r²SCAN single point with independent-particle optics (20 atoms, 4×4×4 k-mesh, 1 k-point for the optics, 88 empty bands): 53 s on 4 vCPUs (Intel Xeon).", "Together these used 32 vCPU-minutes."]}}